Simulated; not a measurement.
{"formula": "WNiPt6", "space_group": "I4/mmm", "property": "optical response and colour of a metal", "method": {"name": "r²SCAN", "program": "dft", "known_error": "In our tests on 21 metals, its reflectance near 633 nm missed the measured one by 4 percentage points in the median, but by 19 to 28 in copper, TiN and AuAl₂, and in an earlier test by 38 in VN."}, "notes": ["The spectrum is that of independent particles, without local fields or spin–orbit coupling. The free electrons' damping isn't calculated, but taken as 0.1 eV. The transitions between bands are smeared by 0.1 eV, and their lifetimes, which would smooth peaks and dips, are left out.", "A reflectance is a flat surface's at normal incidence, and the colour is that of its mirror reflection in daylight. They and ε are means over polarisations. The film is free-standing and has that mean ε, and the sunlight is AM1.5G. The sphere is far smaller than the wavelength, and a value for a range is a mean over photon energy.", "The lowest plasmon is taken as the first energy at which ε₁ rises through zero with an ε₂ under 2, or under 5 if that zero is sharp."], "values": {"unscreened_plasma_energy_of_free_electrons_eV": 4.55, "least_unscreened_plasma_energy_over_polarisations_eV": 4.05, "polarisation_of_plasmon_and_onset": "across c", "lowest_plasmon_eV": null, "interband_onset_eV": null, "reflectance_percent": {"450 nm": 66, "550 nm": 66, "633 nm": 68, "650 nm": 68}, "permittivity_at_633_nm": {"ε1": -11, "ε2": 32}, "interband_ε2": {"0.5 eV": 139, "0.75 eV": 91, "1 eV": 65, "1.25 eV": 56, "1.5 eV": 46, "2 eV": 32, "3 eV": 18, "5 eV": 6.2}, "plasmonic_quality_−ε1/ε2_at_633_nm": 0.33, "colour_CIELAB": {"L*": 85, "a*": 2, "b*": 1, "C*": 2}, "sunlight_absorbed_by_an_opaque_piece_percent": 30, "daylight_through_a_10_nm_film_percent": 13, "width_of_hyperbolic_range_eV": 0.0, "absorption_of_a_small_sphere_in_water_um2_per_um3": {"400 to 700 nm": 10, "700 to 1350 nm": 2.7}, "mean_interband_ε2_from_800_to_2500_nm": 75}, "structure": {"cell": {"a": 3.89, "c": 15.608}, "sites": [["W", "2a", 0, 0, 0], ["Ni", "2b", 0, 0, 0.5], ["Pt", "4e", 0, 0, 0.2531], ["Pt", "8g", 0, 0.5, 0.1156]], "relaxed_in": "r²SCAN", "starting_structure": "a calculated one from the Alexandria database"}, "ground_state": {"method": "r²SCAN", "program": "dft", "energy_above_hull_meV_per_atom": 38, "magnetic_order": "none"}, "notes_on_the_results": {"notes": ["The free electrons' plasma energy is 4.55 eV (4.8 across c and 4.0 along c). The plasmon is given for light polarised across c, where the crystal conducts best. That polarisation's ε₁ first rises through zero at 7.54 eV, but with an ε₂ of 4.3 that is too damped to count as a plasmon. With such a loss a zero counts only if its width is under a fifth of its energy, and this one's width is 3.28 eV. That polarisation has no plasmon up to 24 eV.", "For light polarised across c, the ε₂ of the transitions between bands is already over 1 at 0.3 eV, the lowest energy that is looked at, so no onset is given.", "At 633 nm, depending on the polarisation, it reflects 70% across c and 65% along c, a contrast of 5 points.", "The absorption of a small sphere of it in water has no strong, clear peak between 0.5 and 5 eV, but rises to 84 μm² per μm³ by 5 eV. The sphere's plasmon needs ε₁ near −3.5 and a small ε₂.", "From 7.55 eV to 7.82 eV, ε₁ is negative for one polarisation and positive for another, and that is the widest of several such stretches. But to count as hyperbolic it has to be larger in size than ε₂ in both, and no such range is 0.05 eV wide. Within that stretch it comes nearest at 7.69 eV, where ε is 0.34 + 4.5i across c and −0.32 + 4.1i along c."]}, "run_times": {"this_property": ["r²SCAN single point with independent-particle optics (8 atoms, 512 k-points, 149 bands, k·p interpolation between the k-points): 2.3 min on 4 vCPUs (Intel Xeon)."]}}